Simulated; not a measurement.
{"formula": "BaMnS3", "space_group": "Pnma", "property": "effective masses", "method": {"name": "r²SCAN without spin–orbit coupling or phonons, as the bare bands' conductivity masses, averaged over each edge's carriers at 300 K", "program": "The DFT code and BoltzTraP2 26.3.1", "known_error": "We have no test on magnets, whose masses depend strongly on the functional."}, "notes": ["A carrier's mass is the harmonic mean over directions.", "The distance to the next band is the least at one k-point, among the states within 0.1 eV of the edge.", "The masses are averaged over magnetic domains.", "The moments are held in their order, which a real crystal may have lost at 300 K. Another order, even of nearly the same energy, can halve or double a heavy mass.", "The remaining notes are on the crystal's structure and ground state.", "r²SCAN can choose the wrong magnetic order, or give one to a crystal that really has none."], "caution": "Some of these results are doubtful; see the notes after them.", "values": {"electron_mass_mₑ": 1.8, "electron_masses_by_direction_mₑ": {"along a": 0.92, "along b": 2.1, "along c": 10}, "electron_density_of_states_mass_mₑ": 2.9, "effective_density_of_conduction_states_at_300_K_per_cm3": 1.2e+20, "distance_to_the_next_conduction_band_of_its_spin_eV": 0.0, "hole_mass_mₑ": 1.1, "hole_masses_by_direction_mₑ": {"along b": 0.69, "along c": 1.0, "along a": 2.5}, "hole_density_of_states_mass_mₑ": 1.2, "effective_density_of_valence_states_at_300_K_per_cm3": 3.3e+19, "distance_to_the_next_valence_band_of_its_spin_eV": 0.03}, "structure": {"cell": {"a": 5.861, "b": 6.699, "c": 11.489}, "sites": [["Ba", "4c", 0.2414, 0.25, 0.0855], ["Mn", "4c", 0.0651, 0.25, 0.7502], ["S", "4c", 0.32, 0.25, 0.5905], ["S", "8d", 0.1811, 0.5131, 0.3308]], "relaxed_in": "r²SCAN", "starting_structure": "a calculated one from the Open Quantum Materials Database"}, "ground_state": {"method": "r²SCAN", "program": "dft", "energy_above_hull_meV_per_atom": 0, "magnetic_order": "antiferromagnetic"}, "notes_on_the_results": {"notes": ["The gap of these bands, 0.60 eV, is well under HSE06's, 1.05, but HSE06 can overstate the gaps of such compounds, so either may be the nearer.", "The magnetic cell is twice as large as the crystal's primitive cell. That folds the bands, so the next band can be the same one, brought from another wavevector.", "The remaining notes are on the crystal's structure and ground state.", "Without a U, the gap in r²SCAN of a compound with moments on an open d shell can be several times too narrow."]}, "run_times": {"this_property": ["r²SCAN single point with band energies, 9 runs (40 atoms, 48 k-points, spin-polarised): from 55 s (bands at 26 k-points) to 3.4 min (bands at 160 k-points) on 16 vCPUs (AMD EPYC), summing to 24 min.", "BoltzTraP2, band interpolation and Boltzmann transport (40 atoms, 36 bands, 537 irreducible k-points): 21 s on 4 vCPUs (AMD EPYC).", "Together these used 6.5 vCPU-hours."]}}